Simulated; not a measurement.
{"formula": "LaTa3O9", "space_group": "C2/m", "property": "point defect", "of": {"defect": "Cl on O's site", "site": ["O", "4i", 0.3248, 0, 0.0004]}, "method": {"name": "HSE06 supercell at one k-point, with the atoms held where r²SCAN left them after a search in PBEsol, and corrected for its size", "program": "VASP 6.6.1, with our DFT code for the band gap and the permittivities, and pydefect 0.10.1 for the correction"}, "notes": ["Only the nearest neighbours are listed, so longer bonds may be left out.", "A shallow level's depth isn't the hybrid's own, since the model takes its mass and permittivity from the study in r²SCAN. In such a compound of Ta, HSE06's gap may be too wide as well as too narrow, and the levels' depths err with it.", "The remaining notes are on the crystal's structure and ground state.", "The gap in r²SCAN is typically 20 to 30% too narrow, by our tests."], "caution": "Some of these results are doubtful; see the notes after them.", "values": {"host_band_gap_eV": 3.79, "stable_charges": [1, 0], "transition_levels": [{"charges": "+1/0", "above_valence_band_eV": 3.79, "below_conduction_band_eV": 0.0, "kind": "shallow donor"}]}, "structure": {"cell": {"a": 16.651, "b": 5.541, "c": 9.689, "beta": 125.02}, "sites": [["La", "4i", 0.1681, 0, 0.0008], ["Ta", "4i", 0.0846, 0, 0.2518], ["Ta", "4i", 0.2473, 0, 0.734], ["Ta", "4i", 0.424, 0, 0.26], ["O", "2a", 0, 0, 0], ["O", "2d", 0, 0.5, 0.5], ["O", "4i", 0.1656, 0, 0.4963], ["O", "4i", 0.3248, 0, 0.0004], ["O", "8j", 0.0091, 0.2406, 0.7673], ["O", "8j", 0.165, 0.2412, 0.233], ["O", "8j", 0.1734, 0.2495, 0.7703]], "relaxed_in": "r²SCAN", "starting_structure": "a calculated one from the Materials Project"}, "ground_state": {"method": "r²SCAN", "program": "our DFT code", "energy_above_hull_meV_per_atom": 16, "magnetic_order": "none"}, "notes_on_the_results": {"notes": ["Charges from +1 to −1 were calculated, in a supercell of 78 atoms whose images lie 9.7 Å apart. There, at one mean-value k-point, away from Γ, VASP relaxed twelve defect structures with PBEsol, and then, with r²SCAN, the best at each charge that the defect held. A relaxation stops, often at its first step in the second functional, once it is predicted to gain under 4 meV more in the first or 8 meV in the second, and that gain is counted. One that runs out of steps may have up to 50 meV left. The size correction (after Kumagai and Oba) uses a static permittivity of 58 to 131 by axis. Of three sites it is on the one that is lowest at a charge of +1, by 0.15 and 0.60 eV in PBEsol. Its other charges were started only there, and on another site its levels may differ. Of the seven sites that O has, only three were calculated.", "VASP then ran HSE06 on two of the defect's structures and on the perfect cell, with the atoms held. Those are the states that were stable in r²SCAN or might become so, and the hybrid hasn't tested any other charge. The valence-band top is the perfect cell's highest level, moved by r²SCAN's step from its k-point to the true top, and the gap of 3.8 eV is HSE06's by our DFT code. These values leave out spin–orbit coupling, which narrows the ground state's gap by 0.05 eV.", "As the Fermi level rises through the gap, the defect's charge goes from +1 to 0. (+1/0) is shallow: no deeper state of its electron was found, and a hydrogen-like model with a calculated band mass of 0.51 free-electron masses binds it by under 0.01 eV. No negative state was found to be stable in the gap.", "Counting from the valence-band top, the study from r²SCAN's energies, in the same gap, has (+1/0) shallow, under 0.01 eV from the conduction-band bottom by a hydrogen-like model.", "At a charge of +1, it has 2 Ta at 2.53 Å, 4 O at 2.72 Å and 2 La at 3.05 Å, where O had 2 Ta at 2.07 to 2.12 Å, 3 La at 2.61 to 2.77 Å and 4 O at 2.76 Å (of which 1 La is now 3.77 Å away), and lies 1.1 Å off the site.", "In HSE06 some of the charge is in a band at a charge of 0, so that state is left out.", "At a charge of −1 the extra electrons spread widely from each of the search's usual starting structures that settled in PBEsol, whose conduction band lies too low. So four distorted starting structures were relaxed again at a k-point where that band lies 0.39 eV higher. None gave a settled structure with those electrons localised in the gap. A DX centre isn't ruled out.", "These further numbers aren't settled. A state at a charge of 0 isn't counted, since some of the charge is in a band. If it is counted, then by HSE06's own states, at +1 and 0, (+1/0) lies 0.27 eV inside the conduction band. The energy of so spread an electron depends on the cell. At its one k-point, the perfect crystal's lowest empty level lies 0.36 eV above the conduction-band bottom, and the electron gains up to 0.12 eV by exchange with itself.", "The remaining notes are on the crystal's structure and ground state.", "The crystal lies 16 meV per atom above another structure of this formula, one built by analogy with a form of PrTa₃O₉, in space group P2_1/m.", "Another structure of this formula, a measured one (COD 1540895) in space group Pnma, lies 12 meV per atom below the crystal."], "on_the_method": {"known_error": "Twenty donors' levels were 0.13 eV from measured ones on average, but the eight deeper than 0.1 eV were 0.3 off and the worst 1.2."}}, "run_times": {"this_property": ["Our DFT code, r²SCAN single point (26 atoms, 36 k-points): 16 s on 4 vCPUs (AMD EPYC).", "Our DFT code, HSE06 single point with band energies (26 atoms, 36 k-points, bands at 4 k-points): 4.8 min on 16 vCPUs (AMD EPYC).", "Our DFT code, r²SCAN single point with band energies (26 atoms, 72 k-points, bands at 4 k-points): 10 s on 16 vCPUs (AMD EPYC).", "Our DFT code, r²SCAN DFPT Γ-point phonons, permittivity and Born charges with their ground state (26 atoms, 36 k-points, further k-points of its own for the field's response): 1.9 min on 16 vCPUs (AMD EPYC).", "Our DFT code, r²SCAN DFPT Γ-point phonons with their ground state (26 atoms, 108 k-points): 2.4 min on 16 vCPUs (AMD EPYC).", "pydefect, finite-size charge corrections, 14 runs: 2 to 3 s each on 4 vCPUs, summing to 29 s.", "Its runs, timed or not, include those on the perfect crystal, and the semilocal search for the defect's structures."]}}